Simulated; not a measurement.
{"formula": "Li2PdPtH6", "space_group": "R-3", "property": "orbital make-up of the electronic states", "method": {"name": "r²SCAN, with Löwdin's projections of the states", "program": "our DFT code", "known_error": "In our tests on 61 crystals, our DFT code and VASP agreed within 0.05 eV on a centre and 1 point on a share nine times in ten, but another choice of orbitals often changes a share by 10 to 60% of itself, and typically moves a centre by 0.1 eV, or by 0.3 for an early metal's d and 0.7 for a metal's p."}, "notes": ["Our DFT code projects the states on free atoms' orbitals, made orthogonal by Löwdin's method, and our own script averages over energy, so counts and shares are approximate.", "A shell's centre is the mean energy of the middle 80% of its filled states, over all its element's atoms, and its marks are the means around their 10% and 90% points. Its count includes its share of the bonds, so a formally empty shell has one too.", "Energies are from the Fermi level, and states are counted down to −12 eV. A shell may have gaps between its marks, so its centre is a mean and needn't be a level. Weight in a distant band can pull a mark far out, and the centre too.", "Densities of states are of both spins, and are converged to about 5%, except beside narrow peaks and in dips. Those at the Fermi level are averaged over about 0.1 eV, so beside a steep edge they take in its tail.", "The rest of the states lies in shells that aren't named, such as most elements' outer s, or in no orbital, as between the atoms. Most metals' empty p shells aren't projected on, so their neighbours' counts and shares take in part of that weight.", "These states are calculated without spin–orbit coupling, which would split Pt 5d."], "values": {"filled_shells": {"Pd 4d": {"electrons_per_atom": 9.4, "centre_eV": -3.56, "lower_mark_eV": -6.5, "upper_mark_eV": -2.0}, "Pt 5d": {"electrons_per_atom": 8.9, "centre_eV": -4.83, "lower_mark_eV": -7.9, "upper_mark_eV": -2.9}, "H 1s": {"electrons_per_atom": 1.2, "centre_eV": -6.29, "lower_mark_eV": -9.0, "upper_mark_eV": -2.1}}, "states_at_the_fermi_level_per_eV_per_atom": 0.11, "mean_states_per_eV_per_atom_in_ranges_from_the_fermi_level": {"−1.5 to 0 eV": 0.11, "−0.3 to 0 eV": 0.11, "0 to 0.3 eV": 0.1, "0 to 1.5 eV": 0.082}, "shares_at_the_fermi_level_percent": {"H 1s": 40, "Pd 4d": 26, "Pt 5d": 13, "the rest": 21}, "states_at_the_fermi_level_per_eV_per_atom_of_its_element": {"Pd 4d": 0.29, "Pt 5d": 0.14, "H 1s": 0.074}}, "structure": {"cell": {"a": 4.949, "c": 12.13}, "sites": [["Li", "6c", 0, 0, 0.25], ["Pd", "3a", 0, 0, 0], ["Pt", "3b", 0, 0, 0.5], ["H", "18f", 0.0089, 0.4829, 0.2479]], "relaxed_in": "r²SCAN", "starting_structure": "a calculated one from the Open Quantum Materials Database"}, "ground_state": {"method": "r²SCAN", "program": "our DFT code", "energy_above_hull_meV_per_atom": 25, "magnetic_order": "none"}, "notes_on_the_results": {"notes": ["Within 1.5 eV of the Fermi level the density of states, per eV and atom and averaged over about 0.1 eV, is highest (0.13) at the upper end of that range. Within 1.5 eV of the Fermi level it is lowest (0.051) at +0.45 eV.", "The remaining notes are on the crystal's structure and ground state.", "The crystal's relaxation began in space group R3 with 10 atoms in the primitive cell, and ended within 0.03 Å of the higher symmetry of space group R-3."]}, "run_times": {"this_property": ["Our DFT code, r²SCAN single point with density of states (10 atoms, 9×9×9 k-mesh, 16×16×16 k-mesh for the density of states): 16 s on 16 vCPUs (Intel Xeon)."]}}